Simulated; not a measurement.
{"formula": "MgTe", "space_group": "R3m", "property": "refractive index and optical absorption", "method": {"name": "r²SCAN+rVV10 by independent particles, moved to HSE06's gap, without excitons, local fields, phonons or spin–orbit coupling", "program": "dft", "known_error": "In our tests on 54 crystals with direct gaps over 1.2 eV, it missed the refractive index measured below the gap by 3% on average, while Abbe numbers were about a quarter too high, and absorption near the edge was often only half the measured."}, "notes": ["The onsets share the error of HSE06's gap. In our tests on 150 semiconductors to which it gave 1 to 4 eV, HSE06 missed the measured gap by 0.3 eV on average, and was up to about 1 eV too narrow in ionic ones.", "The remaining notes are on the crystal's structure and ground state.", "The gap in r²SCAN+rVV10 is typically 20 to 30% too narrow, by our tests.", "With spin–orbit coupling a gap in r²SCAN+rVV10 is usually too narrow, so it needn't be nearer the real one than the gap without."], "caution": "Some of these results are doubtful; see the notes after them.", "values": {"refractive_index_at_long_wavelengths": 2.27, "electronic_permittivity": 5.17, "refractive_index_at_589_nm": 2.41, "refractive_index_at_589_nm_by_polarisation": {"across c": 2.41, "along c": 2.42}, "birefringence_at_long_wavelengths": 0.011, "birefringence_at_589_nm": 0.015, "abbe_number": 13, "onset_of_direct_absorption_at_1_per_μm_eV": 3.38, "onset_above_band_gap_eV": 0.03, "onset_of_direct_absorption_at_10_per_μm_eV": 4.29, "direct_absorption_at_589_nm_per_μm": 0, "efficiency_of_an_ideal_solar_cell_0.5_μm_thick_by_direct_absorption_percent": 1.7}, "structure": {"cell": {"a": 4.559, "c": 33.413}, "sites": [["Mg", "3a", 0, 0, 0], ["Mg", "3a", 0, 0, 0.222], ["Mg", "3a", 0, 0, 0.4444], ["Te", "3a", 0, 0, 0.0835], ["Te", "3a", 0, 0, 0.3056], ["Te", "3a", 0, 0, 0.528]], "relaxed_in": "r²SCAN+rVV10", "starting_structure": "a calculated one from the Alexandria database"}, "ground_state": {"method": "r²SCAN+rVV10", "program": "dft", "energy_above_hull_meV_per_atom": 0, "magnetic_order": "none"}, "notes_on_the_results": {"notes": ["Every transition is moved up by 0.22 eV, which makes the least direct gap 3.35 eV, as in HSE06. That is also its band gap.", "The transition across r²SCAN+rVV10's least direct gap, at Γ, is allowed: its Kane energy 2|p|²/m is 13.47 eV, as a mean over polarisations (13 across c and 14 along c). That is summed over the 3 transitions within about 0.03 eV of the lowest.", "The polarisations' onsets lie close together: their spread, from where one reaches 1 per μm to where all do, is 0.01 eV.", "Up to 10 eV, the mean ε₂, smoothed, has peaks of 16 at 5.2 eV and 9.5 at 6.7 eV.", "Spin–orbit coupling, which is left out, narrows the least direct gap by 0.28 eV, and may move the onsets by as much."]}, "run_times": {"this_property": ["HSE06 single point with band energies (6 atoms, 32 k-points, bands at 1 k-point): 16 s on 16 vCPUs (AMD EPYC).", "r²SCAN+rVV10 single point with independent-particle optics, 2 runs (6 atoms, 100 k-points): 21 s (1 k-point for the optics, 15 empty bands) and 1.8 min (35 empty bands) on 4 vCPUs (AMD EPYC).", "Together these used 13 vCPU-minutes."]}}